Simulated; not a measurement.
{"property": "adsorption energy", "adsorbate": "O2", "adsorbate_name": "oxygen", "adsorbate_formula": "O2", "surface": "bare Pd(111)", "series": ["Adsorption of light diatomic gases on bare Pd(111), changing the molecule", "Adsorption of oxidants on bare Pd(111), changing the oxidant", "Adsorption of O2 on the close-packed faces of bare metals, changing the metal"], "definition": "The energy of the slab with one adsorbate, less those of the relaxed clean slab and the free adsorbate, so that a negative one means binding. It has no zero-point, thermal or spin–orbit term.", "method": "Plane-wave PAW DFT, with a dipole correction and Gaussian smearing of 0.2 eV, extrapolated to none. r²SCAN+rVV10 relaxed the slabs at a cutoff of 570 eV with a shifted 2×2 mesh, and their energies are single points with a shifted 3×3 mesh. rev-vdW-DF2, vdW-DF2 and RPBE each relaxed the lowest structure and its references again, with no search of its own (so a looser form may be lower in it) and with the slab scaled to its own lattice, at 510 eV (570 for vdW-DF2). The free adsorbate is in a box, at Γ with 0.01 eV of smearing. The DFT code's cutoffs are the middle of a smooth edge, and its single points have its search for lower electronic states. The slab's runs have no spin, though r²SCAN+rVV10 would lower the clean one's free energy at this smearing by 0.43 eV by making it magnetic, which is probably an artefact.", "slab": "The slab was cut from the bulk crystal, with 4 atomic layers. The lowest 2 are held at the bulk's places. Its cell has 64 Pd, and one adsorbate on one side, which is 0.95 per nm².", "search": "The learned potential PET-MAD with D3 and another learned potential proposed poses from 208 starts and 24 further moves. DFT took a few steps in 9 trials, and went on to relax 3. The search was for the whole molecule, and didn't look for its reactions, whose products may lie much lower. Starts were put in contact, so a barrier may lie between the gas and a structure here.", "known_errors": "Against 21 measured energies of atoms, CH₃, CO and NO on late transition metals, most at a higher coverage than ours, r²SCAN+rVV10 failed our check. It missed them by 0.55 eV on average (23% of their mean), always binding too strongly, and changes between like cases by 0.14 eV (38%). The other methods' errors in the energies were 20% in rev-vdW-DF2, 8% in vdW-DF2 and 8% in RPBE. For CO and NO alone r²SCAN+rVV10's error was 51%, and it put CO on another site on 4 of 5 metals where it is measured on top. Against the RPA on its own structures, on Cu, Ru, Mo and TiN, r²SCAN+rVV10 bound molecules more strongly by 0.42 eV on average (44%, in 38 cases), and atoms and radicals by 0.45 eV (12%, in 17). rev-vdW-DF2 did so by 21% and 13%. In 70 random cases, two searches that were at least as thorough as this one differed by over 0.05 eV in five (by up to 1.2 eV, or about 50%), and in a sixth only one of them found a minimum with the molecule whole. So a lower structure is missed in a few per cent or more. In 25 cases, 1.3 to 2 times the area moved the energy by 0.02 eV on average (1%), and 0.19 at most. On ten metallic faces two more held layers moved CO's and O's energies by 0.06 eV on average (2%), and by 0.13 at most.", "adsorption_energy_eV": {"r²SCAN+rVV10": -1.03, "rev-vdW-DF2": -1.03, "vdW-DF2": -0.92, "RPBE": -0.35}, "agreement": "The 4 functionals agree on the sign. They span 0.68 eV, or 66% of r²SCAN+rVV10's value.", "log10_of_the_desorption_rate_per_s": {"about": "Only an estimate, which takes the binding energy for the barrier. Its prefactor of 1e15 per second is assumed, and could be off by two or three powers of ten. Each 0.1 eV of error in the energy is about another, and r²SCAN+rVV10 mostly binds too strongly, so the true rate is probably higher, and may lie outside the range. A reaction may come first.", "150 °C": {"r²SCAN+rVV10": 3, "range_over_the_functionals": [3, 11]}, "300 °C": {"r²SCAN+rVV10": 6, "range_over_the_functionals": [6, 12]}}, "in_r²SCAN+rVV10": {"geometry": {"about": "A bond here is a distance within 0.4 Å of the sum of two covalent radii, or 0.3 Å with H.", "binding": "1 of its O is bonded to 1 Pd of the surface; 1 of its O is bonded to 2 Pd of the surface.", "bonds_to_the_surface": {"adsorbate O to surface Pd": {"ang": [1.99, 2.1, 2.1], "bond_index_ICOBI": [0.42, 0.3, 0.3]}}, "height_of_its_lowest_O_over_the_outermost_Pd_ang": 1.55, "its_most_changed_bonds_free_and_adsorbed_ang": {"O–O": [[1.205, 1.358]]}, "largest_move_in_the_slab_but_for_H_ang": {"Pd": 0.1}, "shortest_distance_to_its_periodic_images_ang": 9.87}, "parts_of_the_energy_eV": {"straining_the_slab": 0.14, "straining_the_adsorbate": 0.65, "joining_the_two_in_those_shapes": -1.82}, "rVV10's_term_within_the_whole_eV": -0.2, "bader_charges_e": {"net_on_the_adsorbate's_atoms": -0.66, "at_its_closest_bonds_before_and_after": {"adsorbate O": [0.0, -0.31], "surface Pd": [-0.03, 0.23]}}, "dipole_of_the_free_adsorbate_debye": 0.0, "work_function_clean_and_covered_eV": [5.33, 5.52], "d_band_centre_of_the_clean_site_from_the_fermi_level_eV": {"Pd": -1.82}, "moments_muB": {"free_adsorbate": 2.0, "clean_slab": 0.0, "slab_with_the_adsorbate": 0.0, "of_which_on_the_adsorbate_by_hirshfeld": 0.0}, "vibrations": {"about": "Harmonic and unscaled. The slab is fixed. Modes against the surface are rough, and those under 100 cm⁻¹ aren't listed.", "free_per_cm": [1627], "adsorbed_per_cm": [887, 455, 363, 312, 211, 140], "change_of_zero_point_energy_on_adsorption_eV": 0.05}, "other_relaxed_structures": [{"binding": "2 of its O are each bonded to 1 Pd of the surface.", "closest_bonds": ["adsorbate O to surface Pd, 1.99 Å", "adsorbate O to surface Pd, 1.99 Å"], "energy_from_the_same_zero_eV": -0.76}], "structure": {"about": "In Å, from the slab's nearest atom, with z along the outward normal.", "cell_ang": [[11.004, 0.0, 0.0], [-5.502, 9.529, 0.0], [0.0, 0.0, 24.0]], "adsorbate": ["O 0.73 -0.42 1.80", "O 1.88 -1.09 1.54"], "nearest_atoms_of_the_slab": ["Pd 0.00 0.00 0.00", "Pd 2.91 -0.07 0.03", "Pd 1.52 -2.49 0.03", "Pd 4.27 -2.47 -0.03", "Pd -1.28 -2.45 -0.03", "Pd 1.48 2.33 -0.03", "Pd -2.69 -0.05 0.00", "Pd -1.30 2.36 0.00", "Pd 2.84 -1.64 -2.28", "Pd 5.63 -0.06 0.00"]}}, "as_the_other_functionals_relaxed_it": {"rev-vdW-DF2": {"lattice_longer_by_percent": 0.6, "bond_from_its_O_to_Pd_ang": 2.01}, "vdW-DF2": {"lattice_longer_by_percent": 5.1, "bond_from_its_O_to_Pd_ang": 2.06}, "RPBE": {"lattice_longer_by_percent": 2.3, "bond_from_its_O_to_Pd_ang": 2.04}}, "orbital_levels_from_the_vacuum_eV": {"about": "An empty level within 1.2 eV of the vacuum is left out.", "r²SCAN+rVV10": {"free_adsorbate": {"highest_filled": -7.38, "lowest_empty": -3.94}}}, "runs_below": "They are those on the slab with its adsorbate, and any that ran out of memory. The references' had like inputs, and are left out with their warnings. The first steps were stopped after six on purpose, which the DFT code can call a failure.", "run_times": ["relaxations with a learned potential, and not DFT (66 atoms): 15 s on one shared H100.", "search for poses with the learned potential PET-MAD-S 1.6.0 and D3 (66 atoms): 234 s on 16 vCPUs (Intel Xeon).", "r²SCAN+rVV10 first steps from several poses in the DFT code, 3 runs (66 atoms): 173 to 531 s each on 8 vCPUs (AMD EPYC).", "r²SCAN+rVV10 relaxation (66 atoms): 138 s on 8 vCPUs (AMD EPYC).", "r²SCAN+rVV10 forces at displaced structures, for vibrations, in the DFT code (66 atoms): 903 s on 8 vCPUs (AMD EPYC).", "r²SCAN+rVV10 single point, 2 runs (66 atoms): 258 to 566 s each on 8 vCPUs (AMD EPYC).", "rev-vdW-DF2 relaxation (66 atoms): 72 s on 8 vCPUs (AMD EPYC).", "rev-vdW-DF2 single point (66 atoms): 83 s on 8 vCPUs (AMD EPYC).", "vdW-DF2 relaxation (66 atoms): 154 s on 8 vCPUs (AMD EPYC).", "vdW-DF2 single point (66 atoms): 78 s on 8 vCPUs (AMD EPYC).", "RPBE relaxation (66 atoms): 59 s on 8 vCPUs (AMD EPYC).", "RPBE single point (66 atoms): 66 s on 8 vCPUs (AMD EPYC)."]}